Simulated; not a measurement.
{"property": "cleavage", "host": "In", "host_structure": "body-centred tetragonal", "plane": "(1 1 0)", "series": ["The cleavage of body-centred tetragonal In", "The cleavage of body-centred tetragonal crystals on (1 1 0)"], "definition": "The work of separation is the energy to part the crystal at a cut, per unit area, and so is the sum of the two new faces' energies. The rigid one moves the two sides apart with no atom relaxed, and the traction is its slope with the opening. The cut is the one with the lowest relaxed work that was found in the plane's own cell, and the lowest work also counts any wider cell that was searched. Griffith's toughness is the stress intensity at which a sharp mode-I crack on this plane releases the lowest work, by anisotropic elasticity in plane strain. It is given as a range over the directions of the crack's front. It leaves out lattice trapping and plastic flow, so a ductile metal's real toughness is far higher. The z axis is the plane's normal, so a slab's upper face is (1 1 0).", "method": "r²SCAN in VASP 6.6.1 (a patched build), on 7 atoms that are 16.0 Å thick, in a cell of 3.40 × 3.40 Å at 84°, with about 12.5 Å of vacuum once they're apart. The learned potential PET-MAD ranked 1 cut of the plane's own cell, and searched the lowest for other forms, in 32 relaxations from shakes and bursts of heat. It searched 2 doubled cells and the 2×2 one likewise, for reconstructions and stepped cuts, in 271 more. r²SCAN then relaxed the starts that are listed, and every value and structure here is DFT's. No atom was added or removed, and a reconstruction of a longer period would be missed. Proposed forms in which a layer peels off, or a whole dense plane of a clean face slides onto other sites, were left out, since in a metastable crystal they begin another phase. The slab's middle, with 1 of its atoms, was held as in the crystal. The rest was relaxed on 169 k-points, and the energy is on 512 k-points, with Methfessel–Paxton smearing of 0.4 eV and, where its faces differ, a dipole correction. A relaxation had that only if the slab has a gap and its two vacuum levels differ by over 1 eV. The closed cell has the same points in the plane, and its cut was opened by lengthening its third vector, with fewer points along that as it opens, which can move the curve's tail by up to 3% of the work. All values are from plane waves to 600 eV and the PAW dataset In_d_GW. Stresses were corrected for the basis's Pulay stress. The clean cells were run without spin. PBEsol, RPBE and r²SCAN+rVV10 repeated the key energies, and the traction at r²SCAN's peak, as single points on its structures, strained to their own lattices, but for r²SCAN+rVV10, which is on r²SCAN's. The other functionals had the starting moments of r²SCAN's magnetic states, and tried no others. Bader's charges are from critic2. Neighbours are listed out to 3.94 Å, or to 1.22 times the nearest one's distance if that is more, and gaps are those on the k-mesh. There is no spin–orbit coupling, zero-point motion or temperature.", "known_errors": "The main method missed its check against published measurements, most of them taken from abstracts or at second hand: Griffith's toughness was off by 64% (1.3 MPa√m) at the median of 12 measured planes of metallic crystals, and too low in 9, as plastic flow adds to the real one, and the order was right in 60% of the pairs whose measurements differ by over 30%. The plane of lowest toughness was one that is seen to cleave most readily in 36 of 47 crystals. In a sample of planes, a finer k-mesh or a thicker slab moved the work by under 1%, but by 3% where a face reconstructs deeply. Single points in a second code, our DFT code, on the same structures gave most works within 2%, and all within about 4%. With dispersion a slab still attracts its images: twice the vacuum raised such functionals' works by up to 0.013 J/m², which is 3% of a layered crystal's. A harder search of the wider cells was then added wherever a wider form competes, except in metallic elements, but such a plane may have a still lower one. The traction is that of the cut of the lowest rigid work, and on the learned potential another cut's peak is over 10% lower in 4% of planes.", "rigid_work_of_separation_J_per_m2": {"r2SCAN": 0.856, "PBEsol": 0.999, "RPBE": 0.554, "r2SCAN+rVV10": 1.178}, "relaxed_work_of_separation_J_per_m2": {"r2SCAN": 0.85, "PBEsol": 0.998, "RPBE": 0.549, "r2SCAN+rVV10": 1.164}, "agreement_on_the_lowest_work": "The methods span 0.615 J/m², or 69% of their mean size.", "peak_traction_GPa": {"r2SCAN": 4.82, "PBEsol": 5.58, "RPBE": 3.48, "r2SCAN+rVV10": 5.64}, "agreement_on_the_traction": "The methods span 2.16 GPa, or 44% of their mean size.", "opening_at_the_peak_r2SCAN_ang": 0.6, "Griffith_toughness_r2SCAN_MPa_sqrt_m": [0.116, 0.173], "stiffness_along_the_normal_r2SCAN_GPa": 52, "cut": {"bonds_broken_in_the_cell": "2 In–In of 3.23 Å, 2 In–In of 3.40 Å", "outermost_atoms": "1 In on both faces", "gap_between_its_atomic_planes_ang": 2.28, "bonds_broken_per_nm2": 34.8, "rigid_work_per_broken_bond_r2SCAN_eV": 0.15}, "perfect_crystal_r2SCAN": {"space_group": "I4/mmm (139)", "conventional_cell_to_which_the_indices_refer": {"a_ang": 3.227, "c_ang": 5.043}, "atoms": [{"element": "In", "neighbours_ang": "4 In at 3.227, 8 In at 3.401", "bader_charge_e": 0.0}]}, "rigid_opening_r2SCAN": {"columns": ["opening_ang", "energy_J_per_m2", "traction_GPa"], "rows": ["0 | 0.0 | 0.03", "0.15 | 0.019 | 2.5", "0.3 | 0.068 | 3.93", "0.45 | 0.133 | 4.67", "0.6 | 0.205 | 4.82", "0.8 | 0.298 | 4.57", "1.05 | 0.405 | 4.02", "1.4 | 0.532 | 3.26", "1.9 | 0.665 | 2.17", "2.6 | 0.773 | 1.08", "3.6 | 0.835 | 0.35", "apart | 0.856 | –"]}, "starts_on_the_coarser_mesh_r2SCAN": [{"start": "the rigid cut", "work_J_per_m2": 0.85, "ended": "as the one given"}, {"start": "a shake of the best", "work_J_per_m2": 0.85}], "relaxed_slab_r2SCAN": {"work_function_eV": 4.03, "outermost_atoms_of_either_face": [{"element": "In", "depth_ang": 0.0, "moved_outwards_ang": -0.05, "moved_sideways_ang": 0.0, "neighbours_ang": "2 In at 3.246, 4 In at 3.401, 2 In at 3.419", "bader_charge_e": 0.07}, {"element": "In", "depth_ang": 2.31, "moved_outwards_ang": -0.08, "moved_sideways_ang": 0.0, "neighbours_ang": "2 In at 3.179, 2 In at 3.246, 2 In at 3.355, 4 In at 3.401, 2 In at 3.419", "bader_charge_e": -0.08}], "structure": {"cell_ang": [[3.401, 0.0, 0.0], [0.339, 3.384, 0.0], [0.0, 0.0, 26.2]], "atoms_ang": ["In 1.531 -1.692 6.298", "In 3.062 -3.384 8.607", "In 4.593 -5.076 10.820", "In 6.124 -6.768 13.096", "In 7.656 -8.460 15.371", "In 9.187 -10.152 17.584", "In 10.718 -11.844 19.893"]}}, "run_times": ["r²SCAN relaxation of the crystal, in VASP (1 atoms): 994 s on 16 vCPUs (AMD EPYC).", "a search of cuts and their faces on the learned potential PET-MAD (7 atoms): 69 s on 16 vCPUs (AMD EPYC).", "r²SCAN relaxation of a slab, in VASP (7 atoms): 447 s on 16 vCPUs (AMD EPYC).", "r²SCAN relaxation of a slab, from a shake, in VASP (7 atoms): 4,300 s on 16 vCPUs (AMD EPYC).", "r²SCAN single point of the closed cell, in VASP (7 atoms): 2,532 s on 16 vCPUs (AMD EPYC).", "r²SCAN single point of a slab, in VASP, 2 runs (7 atoms): 1,656 to 1,761 s each on 16 vCPUs (AMD EPYC).", "r²SCAN single point of a partly opened cut, in VASP, 10 runs (7 atoms): 1,300 to 3,373 s each on 16 vCPUs (AMD EPYC, Intel Xeon).", "PBEsol relaxation of the crystal, in VASP (1 atoms): 241 s on 16 vCPUs (AMD EPYC).", "PBEsol single point of the closed cell, in VASP (7 atoms): 822 s on 16 vCPUs (AMD EPYC).", "PBEsol single point of a slab, in VASP, 2 runs (7 atoms): 297 to 350 s each on 16 vCPUs (AMD EPYC, Intel Xeon).", "PBEsol single point of a partly opened cut, in VASP (7 atoms): 1,022 s on 16 vCPUs (AMD EPYC).", "RPBE relaxation of the crystal, in VASP (1 atoms): 546 s on 16 vCPUs (AMD EPYC).", "RPBE single point of the closed cell, in VASP (7 atoms): 1,243 s on 16 vCPUs (AMD EPYC).", "RPBE single point of a slab, in VASP, 2 runs (7 atoms): 542 to 687 s each on 16 vCPUs (AMD EPYC).", "RPBE single point of a partly opened cut, in VASP (7 atoms): 1,145 s on 16 vCPUs (AMD EPYC).", "r²SCAN+rVV10 single point of the closed cell, in VASP (7 atoms): 2,050 s on 16 vCPUs (AMD EPYC).", "r²SCAN+rVV10 single point of a slab, in VASP, 2 runs (7 atoms): 1,047 to 1,061 s each on 16 vCPUs (AMD EPYC).", "r²SCAN+rVV10 single point of a partly opened cut, in VASP (7 atoms): 3,925 s on 16 vCPUs (AMD EPYC).", "a search of faces in a wider cell on the learned potential PET-MAD, 3 runs (14 to 28 atoms): 75 to 243 s each on 16 vCPUs (AMD EPYC).", "r²SCAN phonons and stiffness of the unstrained crystal, in VASP (32 atoms): 9,486 s on 32 vCPUs (AMD EPYC)."]}